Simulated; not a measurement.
{"material": "amorphous Ti₀.₈Ga₀.₂O₁.₉ on InGaAs₂", "family": "amorphous insulators on silicon, germanium and other cubic channels", "design": {"channel": "InGaAs2", "host": "Ti", "guest": "Ga", "share": 0.2, "nitrogen": 0}, "what": "one periodic stack of amorphous Ti₀.₈Ga₀.₂O₁.₉ and InGaAs₂(001), with two interfaces", "formula": "Ga34In24Ti40As40O107", "method": "A stack is periodic, with two abrupt interfaces on InGaAs₂(001), and has no native oxide, interlayer, hydrogen or fixed charge. Both of the channel's faces end in Ga and In. The insulator has just enough extra anions to take the electrons of the faces' cut bonds. The channel is an unstrained, ordered cell of eight atoms, and not a random alloy. The insulator was melted and quenched between the faces by the learned potential PET-MAD, with every mass set to 25 u, under restraints that keep the channel whole, its back bonds free of anions, the anions apart and the film unpolarised. Then r²SCAN relaxed it for up to about eight steps at one k-point, with the channel's inner planes held, and lined up the two sides by the potentials at their atoms. The insulator's edges are medians over 6 cells of the glass alone, which PET-MAD quenched and r²SCAN relaxed. They are from PBE0 with 1/ε∞ of exact exchange, in one snapshot of PET-MAD's zero-point and 300 K vibrations. The channel's edges are HSE06's at r²SCAN's lattice, with the valence edge raised as spin–orbit coupling raises r²SCAN's. The code is our DFT code, but for the channel's lattice and spin–orbit shift and the glass's ε∞, which are VASP's.", "check_against_measurements": {"summary": "This method failed its check, against internal photoemission from one group on 12 channels and photoemission from seven groups on silicon. Between channels, a change in the insulator's conduction edge over the channel's valence edge was 0.68 eV off (root mean square), where 0.5 was allowed and predicting no change gives 0.70. A change of insulator was 0.69 eV off for electrons, against 0.64, and 0.87 for holes, against 0.92. Without silica, both were about twice as far off as predicting no change. Against internal photoemission, the conduction edges of insulators other than silica lay 0.5 eV too low on silicon, on average, and 0.5 eV too high on germanium. Barriers for holes were 0.7 eV too high on average, and Al₂O₃'s and HfO₂'s on silicon 0.9 to 2.3 eV too high. Nine of the alloy channels weren't compared, SiGe among them. The channel's gap, which the barrier for electrons subtracts, is unchecked, as are the density, the permittivity and the bonds.", "properties": {}}, "caveats": ["The potential feels no long-range field, and it sets where the ions near the interface end up, and so the interface's dipole. Melting eight pairs again in r²SCAN moved their mean barriers by up to 0.7 eV, and the standard errors leave that out.", "A stack has a gap if r²SCAN gives it over 0.3 eV at its one k-point. The others are averaged in, and the mean is unsound if they are the majority.", "By our own rule, a cell is partly crystallised if its cations' strongest Bragg peak is over half a perfect crystal's. Glassy ones have 0.15 to 0.4 of it, and some lie between.", "The hybrid's gaps of these glasses can miss those of real films by about 2 eV either way. Silica's is 9.9 eV against a measured 8.9 (Afanas'ev and Stesmans, 2000)."], "this_stack": {"electron_barrier_ev": 1.429, "hole_barrier_ev": 2.884, "r2scan_gap_at_one_k_point_ev": 1.356}, "mean_of_all_stacks": {"electron_barrier_ev": 1.596, "hole_barrier_ev": 2.717, "percent_with_a_gap": 100.0}, "partly_crystallised": false, "strongest_bragg_peak_of_the_cations": 0.194, "mean_atom_of_the_channel_faces": {"bonds_to_insulator_anions": 2.125, "bonds_to_insulator_cations": 0.125, "bonds_along_the_face": 0.0, "share_with_under_four_bonds": 0.0}, "largest_force_left_ev_angstrom": 0.118, "quench_ps": 14.1, "structure_from_learned_potential": {"lattice_angstrom": [[11.782, 0.0, 0.0], [0.0, 11.782, 0.0], [0.0, 0.0, 33.042]], "sites_fractional": [["Ga", 0.9721, 0.9838, 0.4466], ["In", 0.3014, 0.2743, 0.4544], ["Ga", 0.9998, 0.4949, 0.4414], ["In", 0.2196, 0.7357, 0.4314], ["Ga", 0.496, 0.0078, 0.4405], ["In", 0.7816, 0.2815, 0.4614], ["Ga", 0.4993, 0.4975, 0.441], ["In", 0.7556, 0.7478, 0.4387], ["As", 0.1276, 0.3657, 0.4051], ["As", 0.3825, 0.1357, 0.3991], ["As", 0.0982, 0.8842, 0.3963], ["As", 0.3841, 0.625, 0.3984], ["As", 0.6219, 0.3637, 0.4048], ["As", 0.8782, 0.136, 0.4075], ["As", 0.6091, 0.8718, 0.4007], ["As", 0.8832, 0.617, 0.3965], ["Ga", 0.0031, 0.2503, 0.3595], ["In", 0.2494, 0.0037, 0.3563], ["Ga", 0.9953, 0.7469, 0.354], ["In", 0.2444, 0.4937, 0.3564], ["Ga", 0.5052, 0.2514, 0.3563], ["In", 0.7496, 0.0045, 0.359], ["Ga", 0.4991, 0.7504, 0.3551], ["In", 0.742, 0.4915, 0.3563], ["As", 0.1151, 0.125, 0.312], ["As", 0.385, 0.375, 0.312], ["As", 0.1151, 0.625, 0.312], ["As", 0.385, 0.875, 0.312], ["As", 0.6151, 0.125, 0.312], ["As", 0.885, 0.375, 0.312], ["As", 0.6151, 0.625, 0.312], ["As", 0.885, 0.875, 0.312], ["Ga", 0.0, 0.0, 0.2674], ["In", 0.25, 0.25, 0.2674], ["Ga", 0.0, 0.5, 0.2674], ["In", 0.25, 0.75, 0.2674], ["Ga", 0.5, 0.0, 0.2674], ["In", 0.75, 0.25, 0.2674], ["Ga", 0.5, 0.5, 0.2674], ["In", 0.75, 0.75, 0.2674], ["As", 0.1151, 0.375, 0.2229], ["As", 0.385, 0.125, 0.2229], ["As", 0.1151, 0.875, 0.2229], ["As", 0.385, 0.625, 0.2229], ["As", 0.6151, 0.375, 0.2229], ["As", 0.885, 0.125, 0.2229], ["As", 0.6151, 0.875, 0.2229], ["As", 0.885, 0.625, 0.2229], ["Ga", 0.0, 0.25, 0.1783], ["In", 0.25, 0.0, 0.1783], ["Ga", 0.0, 0.75, 0.1783], ["In", 0.25, 0.5, 0.1783], ["Ga", 0.5, 0.25, 0.1783], ["In", 0.75, 0.0, 0.1783], ["Ga", 0.5, 0.75, 0.1783], ["In", 0.75, 0.5, 0.1783], ["As", 0.1151, 0.125, 0.1337], ["As", 0.385, 0.375, 0.1337], ["As", 0.1151, 0.625, 0.1337], ["As", 0.385, 0.875, 0.1337], ["As", 0.6151, 0.125, 0.1337], ["As", 0.885, 0.375, 0.1337], ["As", 0.6151, 0.625, 0.1337], ["As", 0.885, 0.875, 0.1337], ["Ga", 0.9993, 0.9964, 0.087], ["In", 0.2486, 0.2516, 0.0883], ["Ga", 0.0053, 0.4919, 0.0916], ["In", 0.2519, 0.7512, 0.0856], ["Ga", 0.4968, 0.0063, 0.0896], ["In", 0.7521, 0.2433, 0.0861], ["Ga", 0.4947, 0.5047, 0.0903], ["In", 0.7549, 0.7478, 0.0917], ["As", 0.1062, 0.3681, 0.0442], ["As", 0.3834, 0.132, 0.0412], ["As", 0.1146, 0.8785, 0.041], ["As", 0.3819, 0.6148, 0.0425], ["As", 0.6065, 0.378, 0.0452], ["As", 0.8767, 0.1074, 0.0379], ["As", 0.6167, 0.8743, 0.051], ["As", 0.8934, 0.62, 0.0516], ["Ga", 0.0134, 0.2201, 0.9977], ["In", 0.2298, 0.0255, 0.9964], ["Ga", 0.0132, 0.7235, 0.0024], ["In", 0.2144, 0.5083, 0.9964], ["Ga", 0.4551, 0.3009, 0.0014], ["In", 0.7317, 0.9751, 0.9942], ["Ga", 0.5246, 0.7316, 0.0086], ["In", 0.7382, 0.5193, 0.0098], ["O", 0.8559, 0.2417, 0.8312], ["Ti", 0.3149, 0.3795, 0.7755], ["Ti", 0.2685, 0.5458, 0.6419], ["O", 0.5203, 0.7368, 0.5217], ["O", 0.1404, 0.6594, 0.9843], ["O", 0.7633, 0.7, 0.499], ["O", 0.1148, 0.925, 0.6075], ["Ti", 0.9189, 0.5712, 0.7668], ["O", 0.1155, 0.1629, 0.5834], ["Ti", 0.0298, 0.3306, 0.7192], ["O", 0.2975, 0.5136, 0.9009], ["O", 0.3016, 0.2709, 0.8962], ["O", 0.8199, 0.5188, 0.6521], ["Ga", 0.5716, 0.4027, 0.8359], ["Ti", 0.1067, 0.6746, 0.8262], ["O", 0.0904, 0.3315, 0.875], ["Ga", 0.1302, 0.2844, 0.6244], ["O", 0.3362, 0.0114, 0.9432], ["O", 0.5497, 0.1824, 0.7468], ["Ti", 0.0932, 0.1484, 0.5232], ["O", 0.9067, 0.4144, 0.4783], ["O", 0.0859, 0.4622, 0.9416], ["Ti", 0.7219, 0.1585, 0.84], ["Ga", 0.4701, 0.9273, 0.5829], ["O", 0.9315, 0.2415, 0.7447], ["Ti", 0.4495, 0.903, 0.7258], ["O", 0.7015, 0.249, 0.517], ["Ti", 0.5158, 0.716, 0.7912], ["Ti", 0.2899, 0.9099, 0.5121], ["O", 0.7081, 0.6582, 0.5756], ["Ti", 0.6895, 0.3081, 0.5732], ["O", 0.3632, 0.0249, 0.7082], ["O", 0.4496, 0.4421, 0.8023], ["O", 0.3284, 0.2305, 0.7994], ["O", 0.7681, 0.6674, 0.8936], ["O", 0.5517, 0.8098, 0.6057], ["O", 0.7764, 0.8832, 0.5534], ["Ti", 0.7617, 0.7279, 0.9455], ["O", 0.0582, 0.3753, 0.5832], ["O", 0.0437, 0.0343, 0.4915], ["O", 0.7092, 0.2139, 0.893], ["Ga", 0.9549, 0.897, 0.8099], ["O", 0.6904, 0.967, 0.6269], ["Ga", 0.7164, 0.5453, 0.6927], ["O", 0.4224, 0.23, 0.5025], ["O", 0.803, 0.0143, 0.7031], ["O", 0.6825, 0.0176, 0.8548], ["O", 0.3831, 0.9458, 0.4727], ["O", 0.4503, 0.811, 0.6822], ["O", 0.2287, 0.0319, 0.5406], ["O", 0.3929, 0.6401, 0.608], ["O", 0.915, 0.0315, 0.8303], ["Ti", 0.486, 0.9373, 0.9374], ["Ti", 0.1499, 0.4727, 0.8914], ["Ti", 0.9567, 0.3859, 0.5368], ["O", 0.9101, 0.038, 0.6318], ["O", 0.5134, 0.2854, 0.9478], ["O", 0.8352, 0.5237, 0.9576], ["O", 0.1749, 0.2413, 0.4952], ["Ti", 0.7249, 0.8232, 0.5982], ["O", 0.794, 0.5812, 0.7384], ["O", 0.0693, 0.8201, 0.832], ["Ti", 0.429, 0.3829, 0.5305], ["O", 0.4727, 0.0208, 0.8089], ["Ti", 0.7645, 0.085, 0.6445], ["O", 0.0068, 0.0248, 0.7582], ["O", 0.6783, 0.1823, 0.6876], ["O", 0.4706, 0.6432, 0.8364], ["Ti", 0.3994, 0.6663, 0.5529], ["O", 0.0628, 0.5773, 0.8681], ["O", 0.6516, 0.6611, 0.9833], ["O", 0.0916, 0.6224, 0.4585], ["O", 0.6044, 0.4321, 0.7035], ["O", 0.6362, 0.651, 0.6612], ["Ti", 0.1583, 0.5409, 0.7337], ["O", 0.9584, 0.2387, 0.5272], ["O", 0.2231, 0.1001, 0.8599], ["Ti", 0.9228, 0.9328, 0.7256], ["O", 0.4178, 0.572, 0.6774], ["Ga", 0.8659, 0.8094, 0.5167], ["O", 0.5891, 0.2464, 0.8251], ["O", 0.0024, 0.4872, 0.7223], ["O", 0.2997, 0.3944, 0.5549], ["O", 0.359, 0.8384, 0.5553], ["O", 0.3675, 0.0079, 0.6164], ["O", 0.4924, 0.8743, 0.8884], ["O", 0.2416, 0.3974, 0.6372], ["Ti", 0.8102, 0.5662, 0.8558], ["O", 0.0669, 0.5117, 0.5257], ["O", 0.7592, 0.1122, 0.7804], ["O", 0.2663, 0.626, 0.5317], ["O", 0.5931, 0.0933, 0.4704], ["O", 0.5917, 0.9568, 0.7325], ["O", 0.0795, 0.6358, 0.7706], ["O", 0.6951, 0.4924, 0.8329], ["Ti", 0.5535, 0.1562, 0.5184], ["Ti", 0.588, 0.1698, 0.9222], ["Ti", 0.6254, 0.6329, 0.5197], ["O", 0.4834, 0.4395, 0.8798], ["Ti", 0.3627, 0.1044, 0.6615], ["O", 0.4604, 0.2233, 0.6626], ["O", 0.3129, 0.5363, 0.7526], ["O", 0.6457, 0.4287, 0.6071], ["Ti", 0.5582, 0.9352, 0.8422], ["O", 0.894, 0.7646, 0.9689], ["O", 0.3924, 0.4264, 0.4739], ["Ti", 0.1118, 0.663, 0.5125], ["O", 0.2243, 0.1477, 0.6454], ["O", 0.1977, 0.8007, 0.4911], ["Ti", 0.5504, 0.28, 0.7018], ["O", 0.3516, 0.3999, 0.975], ["O", 0.1753, 0.3724, 0.7431], ["O", 0.696, 0.8654, 0.9453], ["O", 0.8204, 0.4222, 0.5634], ["O", 0.9994, 0.7458, 0.5326], ["Ga", 0.4724, 0.1684, 0.7956], ["O", 0.6134, 0.8179, 0.8122], ["O", 0.1259, 0.1453, 0.973], ["O", 0.528, 0.0372, 0.5512], ["O", 0.0669, 0.2278, 0.8114], ["O", 0.8615, 0.7983, 0.6228], ["O", 0.4191, 0.3538, 0.7305], ["Ti", 0.9301, 0.4242, 0.9362], ["O", 0.1726, 0.5921, 0.604], ["Ti", 0.3654, 0.5357, 0.846], ["O", 0.4589, 0.8285, 0.9716], ["O", 0.4114, 0.8084, 0.7674], ["O", 0.0387, 0.285, 0.669], ["O", 0.2456, 0.4171, 0.8277], ["O", 0.4976, 0.532, 0.541], ["Ti", 0.6828, 0.0814, 0.7339], ["O", 0.9438, 0.4402, 0.7977], ["Ti", 0.9652, 0.3456, 0.8382], ["O", 0.9176, 0.2947, 0.9619], ["Ti", 0.206, 0.041, 0.5972], ["Ga", 0.1722, 0.4768, 0.5672], ["O", 0.5953, 0.0566, 0.9604], ["O", 0.5513, 0.618, 0.7498], ["O", 0.2532, 0.6466, 0.833], ["Ga", 0.3236, 0.1157, 0.9019], ["O", 0.5358, 0.2914, 0.5606], ["O", 0.1875, 0.5993, 0.6865], ["Ti", 0.7575, 0.5274, 0.6038], ["Ti", 0.9755, 0.9008, 0.633], ["Ga", 0.3922, 0.3813, 0.9202], ["O", 0.8858, 0.434, 0.8804], ["O", 0.4811, 0.1022, 0.8918], ["Ti", 0.4612, 0.5143, 0.725], ["O", 0.8853, 0.8361, 0.7651], ["O", 0.8724, 0.8746, 0.4654], ["O", 0.6114, 0.5686, 0.4695], ["O", 0.0072, 0.8725, 0.6853], ["Ti", 0.2048, 0.2404, 0.8427], ["Ti", 0.9407, 0.1395, 0.7895], ["O", 0.8901, 0.6442, 0.817], ["O", 0.7356, 0.198, 0.6059], ["Ti", 0.4999, 0.7027, 0.648]]}, "structure_after_r2scan": {"lattice_angstrom": [[11.782, 0.0, 0.0], [0.0, 11.782, 0.0], [0.0, 0.0, 33.042]], "sites_fractional": [["Ga", 0.9802, 0.9814, 0.446], ["In", 0.3045, 0.2749, 0.4544], ["Ga", 0.0028, 0.4966, 0.4406], ["In", 0.2256, 0.7353, 0.432], ["Ga", 0.4987, 0.006, 0.44], ["In", 0.7884, 0.2785, 0.4602], ["Ga", 0.5044, 0.493, 0.4405], ["In", 0.7603, 0.7529, 0.4376], ["As", 0.1301, 0.3651, 0.4053], ["As", 0.384, 0.1349, 0.3994], ["As", 0.1029, 0.8807, 0.396], ["As", 0.3891, 0.6248, 0.3994], ["As", 0.6256, 0.3583, 0.4045], ["As", 0.8856, 0.1348, 0.4072], ["As", 0.6111, 0.8717, 0.4], ["As", 0.8847, 0.6178, 0.3963], ["Ga", 0.0054, 0.2519, 0.3589], ["In", 0.2506, 0.0041, 0.3563], ["Ga", 0.9965, 0.7469, 0.3538], ["In", 0.2467, 0.4958, 0.3569], ["Ga", 0.5048, 0.2506, 0.356], ["In", 0.752, 0.0066, 0.3592], ["Ga", 0.4999, 0.7503, 0.3547], ["In", 0.7421, 0.4916, 0.3565], ["As", 0.1151, 0.125, 0.312], ["As", 0.385, 0.375, 0.312], ["As", 0.1151, 0.625, 0.312], ["As", 0.385, 0.875, 0.312], ["As", 0.6151, 0.125, 0.312], ["As", 0.885, 0.375, 0.312], ["As", 0.6151, 0.625, 0.312], ["As", 0.885, 0.875, 0.312], ["Ga", 0.0, 0.0, 0.2674], ["In", 0.25, 0.25, 0.2674], ["Ga", 0.0, 0.5, 0.2674], ["In", 0.25, 0.75, 0.2674], ["Ga", 0.5, 0.0, 0.2674], ["In", 0.75, 0.25, 0.2674], ["Ga", 0.5, 0.5, 0.2674], ["In", 0.75, 0.75, 0.2674], ["As", 0.1151, 0.375, 0.2229], ["As", 0.385, 0.125, 0.2229], ["As", 0.1151, 0.875, 0.2229], ["As", 0.385, 0.625, 0.2229], ["As", 0.6151, 0.375, 0.2229], ["As", 0.885, 0.125, 0.2229], ["As", 0.6151, 0.875, 0.2229], ["As", 0.885, 0.625, 0.2229], ["Ga", 0.0, 0.25, 0.1783], ["In", 0.25, 0.0, 0.1783], ["Ga", 0.0, 0.75, 0.1783], ["In", 0.25, 0.5, 0.1783], ["Ga", 0.5, 0.25, 0.1783], ["In", 0.75, 0.0, 0.1783], ["Ga", 0.5, 0.75, 0.1783], ["In", 0.75, 0.5, 0.1783], ["As", 0.1151, 0.125, 0.1337], ["As", 0.385, 0.375, 0.1337], ["As", 0.1151, 0.625, 0.1337], ["As", 0.385, 0.875, 0.1337], ["As", 0.6151, 0.125, 0.1337], ["As", 0.885, 0.375, 0.1337], ["As", 0.6151, 0.625, 0.1337], ["As", 0.885, 0.875, 0.1337], ["Ga", 0.9994, 0.9958, 0.0874], ["In", 0.2504, 0.2497, 0.0883], ["Ga", 0.005, 0.4923, 0.0918], ["In", 0.2531, 0.7506, 0.0861], ["Ga", 0.4976, 0.0053, 0.0895], ["In", 0.7531, 0.2424, 0.0865], ["Ga", 0.4962, 0.5028, 0.0903], ["In", 0.7559, 0.7478, 0.0917], ["As", 0.1073, 0.3683, 0.0451], ["As", 0.3846, 0.1292, 0.0405], ["As", 0.1152, 0.8775, 0.0414], ["As", 0.3847, 0.6151, 0.0428], ["As", 0.6069, 0.3755, 0.0452], ["As", 0.8751, 0.1048, 0.0388], ["As", 0.6177, 0.8754, 0.0508], ["As", 0.8958, 0.6206, 0.0512], ["Ga", 0.0116, 0.2226, 0.0006], ["In", 0.2245, 0.0284, 0.997], ["Ga", 0.0209, 0.7203, 0.0021], ["In", 0.2196, 0.5084, 0.9985], ["Ga", 0.4548, 0.2982, 0.002], ["In", 0.7327, 0.9721, 0.9934], ["Ga", 0.5269, 0.7333, 0.0085], ["In", 0.7348, 0.5228, 0.0115], ["O", 0.8568, 0.2344, 0.8325], ["Ti", 0.3245, 0.3724, 0.7719], ["Ti", 0.2686, 0.5447, 0.6421], ["O", 0.5224, 0.7324, 0.5198], ["O", 0.1502, 0.6599, 0.9837], ["O", 0.7638, 0.7022, 0.4978], ["O", 0.1211, 0.9209, 0.6063], ["Ti", 0.9183, 0.5632, 0.7657], ["O", 0.1155, 0.1574, 0.583], ["Ti", 0.0364, 0.3269, 0.7178], ["O", 0.2895, 0.4997, 0.9033], ["O", 0.3046, 0.2649, 0.8939], ["O", 0.8272, 0.5236, 0.6501], ["Ga", 0.5753, 0.4045, 0.8362], ["Ti", 0.0663, 0.6642, 0.8298], ["O", 0.0999, 0.3561, 0.8728], ["Ga", 0.1341, 0.2831, 0.623], ["O", 0.3263, 0.0098, 0.942], ["O", 0.5587, 0.1832, 0.7463], ["Ti", 0.0983, 0.1459, 0.5229], ["O", 0.9129, 0.4126, 0.4776], ["O", 0.0729, 0.4713, 0.9431], ["Ti", 0.7222, 0.1543, 0.8411], ["Ga", 0.4748, 0.9249, 0.5816], ["O", 0.9373, 0.2463, 0.7458], ["Ti", 0.4522, 0.907, 0.723], ["O", 0.7069, 0.2472, 0.5157], ["Ti", 0.4899, 0.7146, 0.7897], ["Ti", 0.2937, 0.9077, 0.5119], ["O", 0.7143, 0.6551, 0.5747], ["Ti", 0.6972, 0.304, 0.5719], ["O", 0.3703, 0.0314, 0.7061], ["O", 0.4558, 0.4394, 0.8017], ["O", 0.334, 0.2252, 0.7968], ["O", 0.777, 0.6646, 0.8917], ["O", 0.5568, 0.8068, 0.6038], ["O", 0.7795, 0.8823, 0.5533], ["Ti", 0.7706, 0.7216, 0.9452], ["O", 0.069, 0.3726, 0.5809], ["O", 0.0539, 0.0303, 0.4909], ["O", 0.7088, 0.2003, 0.8945], ["Ga", 0.9571, 0.8928, 0.8102], ["O", 0.6949, 0.9644, 0.6271], ["Ga", 0.7217, 0.5463, 0.6899], ["O", 0.4293, 0.2276, 0.5017], ["O", 0.8089, 0.0126, 0.7021], ["O", 0.6864, 0.0083, 0.8511], ["O", 0.386, 0.9402, 0.4719], ["O", 0.4525, 0.8158, 0.6791], ["O", 0.2373, 0.0321, 0.5404], ["O", 0.3964, 0.6386, 0.6067], ["O", 0.9247, 0.0287, 0.8294], ["Ti", 0.4732, 0.9376, 0.9373], ["Ti", 0.1329, 0.5006, 0.8931], ["Ti", 0.9656, 0.3815, 0.5347], ["O", 0.9176, 0.0361, 0.631], ["O", 0.5107, 0.2817, 0.9476], ["O", 0.8211, 0.5244, 0.9569], ["O", 0.1807, 0.2423, 0.4966], ["Ti", 0.7307, 0.8209, 0.598], ["O", 0.794, 0.5753, 0.7372], ["O", 0.0649, 0.8135, 0.8351], ["Ti", 0.4359, 0.3789, 0.5302], ["O", 0.4768, 0.0198, 0.8086], ["Ti", 0.7717, 0.0818, 0.6439], ["O", 0.0136, 0.0338, 0.7557], ["O", 0.6877, 0.181, 0.6872], ["O", 0.4164, 0.6487, 0.8317], ["Ti", 0.4041, 0.6614, 0.5518], ["O", 0.0032, 0.5837, 0.8742], ["O", 0.6537, 0.6644, 0.9836], ["O", 0.095, 0.6235, 0.4579], ["O", 0.6104, 0.4339, 0.7011], ["O", 0.6375, 0.6556, 0.6624], ["Ti", 0.1622, 0.538, 0.7347], ["O", 0.9625, 0.2337, 0.5256], ["O", 0.2204, 0.1012, 0.857], ["Ti", 0.9333, 0.938, 0.7242], ["O", 0.4188, 0.5755, 0.6764], ["Ga", 0.8683, 0.8089, 0.5161], ["O", 0.5927, 0.2454, 0.826], ["O", 0.0041, 0.4809, 0.7235], ["O", 0.3082, 0.3891, 0.5559], ["O", 0.3635, 0.8351, 0.5547], ["O", 0.3729, 0.007, 0.6153], ["O", 0.49, 0.8742, 0.8885], ["O", 0.2447, 0.3967, 0.6383], ["Ti", 0.8259, 0.5626, 0.8567], ["O", 0.073, 0.5094, 0.5242], ["O", 0.766, 0.1101, 0.7798], ["O", 0.2696, 0.6188, 0.5311], ["O", 0.5988, 0.0899, 0.4693], ["O", 0.5954, 0.9563, 0.7321], ["O", 0.0786, 0.6267, 0.7725], ["O", 0.7013, 0.4916, 0.8367], ["Ti", 0.5601, 0.1535, 0.5172], ["Ti", 0.5835, 0.1634, 0.923], ["Ti", 0.6297, 0.63, 0.5185], ["O", 0.475, 0.4373, 0.8786], ["Ti", 0.3708, 0.1082, 0.6589], ["O", 0.4733, 0.2229, 0.6603], ["O", 0.3178, 0.5326, 0.7511], ["O", 0.6563, 0.428, 0.6052], ["Ti", 0.5568, 0.9301, 0.8421], ["O", 0.9054, 0.7519, 0.9666], ["O", 0.3982, 0.4242, 0.4743], ["Ti", 0.1139, 0.662, 0.5117], ["O", 0.232, 0.151, 0.6433], ["O", 0.1999, 0.7986, 0.4919], ["Ti", 0.5612, 0.2791, 0.7003], ["O", 0.3487, 0.3933, 0.9763], ["O", 0.1821, 0.3683, 0.7407], ["O", 0.7172, 0.8629, 0.9445], ["O", 0.8298, 0.417, 0.5617], ["O", 0.9992, 0.7408, 0.5324], ["Ga", 0.4794, 0.1673, 0.795], ["O", 0.594, 0.8047, 0.8128], ["O", 0.122, 0.1492, 0.9739], ["O", 0.5333, 0.0348, 0.5502], ["O", 0.0668, 0.2303, 0.8139], ["O", 0.8682, 0.7957, 0.622], ["O", 0.429, 0.3524, 0.7279], ["Ti", 0.9205, 0.424, 0.9387], ["O", 0.1753, 0.589, 0.6034], ["Ti", 0.3531, 0.5176, 0.8473], ["O", 0.4577, 0.8273, 0.9714], ["O", 0.4004, 0.8153, 0.7631], ["O", 0.0404, 0.281, 0.6673], ["O", 0.2546, 0.4072, 0.8221], ["O", 0.5025, 0.5291, 0.5411], ["Ti", 0.6894, 0.0796, 0.7336], ["O", 0.9325, 0.4429, 0.803], ["Ti", 0.9629, 0.3433, 0.8416], ["O", 0.9113, 0.2982, 0.9666], ["Ti", 0.2108, 0.039, 0.5962], ["Ga", 0.1819, 0.4773, 0.5648], ["O", 0.5883, 0.0463, 0.9598], ["O", 0.5457, 0.6199, 0.7504], ["O", 0.2, 0.6036, 0.8481], ["Ga", 0.3192, 0.11, 0.8994], ["O", 0.5436, 0.2882, 0.5602], ["O", 0.1858, 0.5966, 0.6872], ["Ti", 0.7697, 0.5244, 0.6007], ["Ti", 0.9822, 0.8984, 0.6322], ["Ga", 0.386, 0.3761, 0.9213], ["O", 0.8758, 0.4126, 0.8838], ["O", 0.4786, 0.0985, 0.8914], ["Ti", 0.4673, 0.5138, 0.7227], ["O", 0.8956, 0.8401, 0.7635], ["O", 0.877, 0.8754, 0.4652], ["O", 0.617, 0.5617, 0.4695], ["O", 0.0169, 0.8739, 0.6844], ["Ti", 0.2091, 0.2451, 0.8416], ["Ti", 0.9433, 0.1399, 0.7898], ["O", 0.8931, 0.6508, 0.8137], ["O", 0.7429, 0.1941, 0.6049], ["Ti", 0.5026, 0.7037, 0.6465]]}, "definitions": "The barrier for holes is the channel's valence edge less the insulator's, and that for electrons is the insulator's conduction edge less the channel's. By our own rule, the glass's valence edge passes over one filled level for every 20 anions, which in oxides usually puts it 0.2 to 0.7 eV under the highest, and with nitrogen can put it further. Its conduction edge passes over up to as many empty levels that are spread over fewer than ten atoms.", "run_times": ["r²SCAN and HSE06 on the channel's crystal in our DFT code (8 atoms): 279 s on 16 vCPUs (AMD EPYC).", "melt, quench and vibrations of the glass with PET-MAD, 6 runs (116 atoms): 2,723 to 2,980 s each on 4 vCPUs (AMD EPYC).", "r²SCAN relaxation of the glass in our DFT code, 6 runs (116 atoms): 163 to 1,344 s each on 16 vCPUs (AMD EPYC).", "levels of the glass in our DFT code, once with HSE06 and twice with dielectric-dependent PBE0, 6 runs (116 atoms): 419 to 991 s each on 16 vCPUs (AMD EPYC, Intel Xeon).", "melt and quench of the insulator on the channel with PET-MAD, 10 runs (245 atoms): 1,042 to 2,178 s each on 16 vCPUs (AMD EPYC).", "r²SCAN relaxation of the stack in our DFT code, 10 runs (245 atoms): 203 to 602 s each on 16 vCPUs (AMD EPYC, Intel Xeon)."]}